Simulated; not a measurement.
{"formula": "CaVOS2", "space_group": "C2/m", "property": "plasma frequency and Fermi velocity", "method": {"name": "r²SCAN", "program": "The DFT code and BoltzTraP2 26.3.1", "known_error": "In our tests on 28 metals, its plasma frequencies missed the measured ones by 13% in the median and were mostly too high, most of all in the magnets Fe and FeSn, at 1.7 and 2.6 times the measured."}, "notes": ["BoltzTraP2 interpolated the bands from 2576 irreducible k-points. The sums over the Fermi surface are at 300 K, without spin–orbit coupling, averaged over magnetic domains. The plasma frequency is Drude's, unscreened. All electrons are taken to have one mean free path λ, which isn't calculated. Correlations that make electrons heavier are left out.", "These are the figures of the magnetic order that is given, and can change much with that order.", "The remaining notes are on the crystal's structure and ground state.", "Without a U, r²SCAN can turn an insulating sulfide or selenide with moments into a metal, as r²SCAN did GaV₄S₈ in our tests, though most such metals had no gap in HSE06 either.", "r²SCAN can give a metal moments that are too large, or that the real one lacks, and can choose the wrong order."], "caution": "Some of these results are doubtful; see the notes after them.", "structure": {"cell": {"a": 11.336, "b": 3.508, "c": 8.131, "beta": 90.75}, "sites": [["Ca", "4i", 0.2373, 0, 0.3032], ["V", "2a", 0, 0, 0], ["V", "2d", 0, 0.5, 0.5], ["O", "4i", 0.3479, 0, 0.5569], ["S", "4i", 0.0494, 0, 0.7068], ["S", "4i", 0.3615, 0, 0.9594]], "relaxed_in": "r²SCAN", "starting_structure": "a calculated one, made by putting other elements into a structure from the Materials Project or the Crystallography Open Database and relaxing it with the learned potential PET-OMat"}, "values": {"plasma_frequency_eV": 1.13, "rms_fermi_velocity_1e5_m_per_s": 2.58, "resistivity_times_mean_free_path_1e-16_ohm_m2": 113, "lowest_plasma_frequency_eV": 0.74, "highest_plasma_frequency_eV": 1.47, "resistivity_times_mean_free_path_along_best_axis_1e-16_ohm_m2": 74.5, "resistivity_times_mean_free_path_along_worst_axis_1e-16_ohm_m2": 168, "spin_polarisation_of_current_percent": 48}, "ground_state": {"method": "r²SCAN", "program": "dft", "energy_above_hull_meV_per_atom": 77, "magnetic_order": "ferrimagnetic", "kind_of_order_is_decided_in_this_method": false}, "notes_on_the_results": {"notes": ["The plasma frequency is 1.47 eV along b, 1.05 along a and 0.74 normal to the ab plane, with a root mean square of 1.13.", "The resistivity times λ is 74.5 × 10⁻¹⁶ Ω m² along b, 142 at 7° from a and 168 at 7° from the normal to the ab plane, with a harmonic mean of 113.", "The mean plasma frequency is 0.97 eV for the majority spin and 0.57 eV for the minority spin, which add in squares. In these sums the two spins have 0.10 and 0.02 states per eV and atom, with root-mean-square velocities of 2.40 and 3.49 × 10⁵ m/s. With one relaxation time, the current's spin polarisation is 48%, in favour of the majority spin.", "In this method it has few carriers, whose number rests on a slight overlap of the bands, so these figures are only rough.", "The remaining notes are on the crystal's structure and ground state.", "The magnetic order is undecided, since the spins alternate along one site's chains and are parallel along the other's, and no run tried that with the parallel chains opposed to each other, which would cancel the net moment.", "In its magnetic order, a distortion strains the crystal by up to 0.4% and shifts atoms by up to 0.04 Å, which is averaged out in the structure that is given."]}, "run_times": {"this_property": ["r²SCAN single point with band energies, 13 runs (20 atoms, 384 k-points, spin-polarised): from 2.0 min (bands at 122 k-points) to 11 min (bands at 430 k-points) on 16 vCPUs (Intel Xeon), summing to 74 min.", "BoltzTraP2, band interpolation and Boltzmann transport, 4 runs (20 atoms, 10 bands): from 5 s (122 irreducible k-points) to 36 s (2,576 irreducible k-points) on 4 vCPUs, summing to 54 s.", "Together these used 20 vCPU-hours."]}}